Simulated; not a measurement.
{"material": "Ca on GaAs(110)", "family": "semiconductors under one contact", "design": {"semiconductor": "GaAs", "face": "(110)", "contact": "Ca"}, "name": "Ca on GaAs(110)", "semiconductor": "GaAs", "semiconductor_face": "(110)", "contact": "Ca", "contact_structure": "fcc", "contact_space_group": "Fm-3m", "spin": "none, so any magnetic order is left out", "terminating_element": null, "segregated_element": null, "method": "Periodic cells of alternating semiconductor and contact, each with two interfaces and its own orientation of the contact, which takes the strain. The learned potential PET-MAD chose each cell's endings and arrangement. Our DFT code then relaxed all but the semiconductor's middle in r²SCAN (PAW, 480 eV). A barrier joins r²SCAN's Fermi level to the bulk's HSE06 band edges through the electrostatic potential in that middle, with spin–orbit coupling in the valence edge. It and the interface energy are means of the cell's two interfaces. The interface energy is against the bulk semiconductor and the strained contact, whose strain energy is the learned potential's, at the chemical potentials given, which are in the middle of any range that is left free, and against the pure element for any added atoms. That with no reservoir has each cell at the potentials that favour it least, of those that the two crystals allow. A relaxation has settled once its forces are under 0.12 eV/Å and the next step promises under 0.03 eV, or once they are under 0.35 eV/Å and two steps have gained under 0.03 eV.", "check_against_measurements": {"summary": "The calculated electron barriers were compared with 84 published values, for cleanly laid metals and a few silicides on 16 semiconductors, and their difference between two semiconductors under one contact was 0.42 eV off (root mean square), or 0.38 eV without two partly finished cases. Diamond, SiC, GaN and ZnO were then set aside, as their barriers had been 0.6 to 1.2 eV off in separate checks of changing the contact, and on the other eleven it was 0.30 eV off, against 0.58 eV for predicting none, with barriers that were 0.16 eV too low on average, and nearly 0.4 eV on ZnS, ZnTe and CdTe. The difference between two contacts on one III–V crystal was worse than predicting none, and so was that between two nitrides or other such compounds on Si or Ge. On Ge, counting a later comparison, six of the seven contacts that were calculated under 0.35 eV measure 0.49 to 0.60. The ordered alloys, InAs, GaSb, AlSb, AlP, BP, BAs, BeTe, CdSe, the polar faces of CdS, compound contacts on any of these but Si and Ge, hole barriers, interface energies and the effect of changing the face are unchecked.", "properties": {"electron barrier": {"bar": "missed, with an error in a change of 0.42 eV, against a bar of 0.40 and 1.50 for predicting no change, once two partly finished cases are counted", "least_change_taken_as_resolved": "0.45 eV"}}, "failed": {"a barrier's change between two contacts on one III–V crystal": "an error in a change of 0.22 eV, against a bar of 0.40 and 0.17 for predicting no change", "a barrier's change between two nitrides or other such compounds on Si or Ge": "an error in a change of 0.36 eV, against a bar of 0.40 and 0.26 for predicting no change"}}, "notes": ["arsenic's chemical potential is against its layers as r²SCAN relaxed them, which lie much further apart than in grey arsenic", "every interface is clean and at 0 K; the search lets the outer 3 to 4 Å of each crystal mix, which for a reactive metal can take up most or all of the contact, as that may be only 11 Å thick", "the search is short and can miss the lowest arrangement, and the barriers have no image lowering or band bending", "the k-mesh is shifted to leave out the zone's centre, so states at a band's very edge aren't sampled; a negative barrier means that the Fermi level lies in the band, and its size is rough", "VASP supplied the band edges' small steps from the k-mesh to the true extrema, and the spin–orbit shift"], "caution": "Some of these results are doubtful; see the notes after them.", "electron_barrier_eV": 0.55, "hole_barrier_eV": 0.68, "hse06_band_gap_eV": 1.23, "interface_energy_J_per_m2": -2.83, "interface_energy_with_no_reservoir_J_per_m2": -2.63, "values_are": "means over the cells", "cells_without_a_result": 0, "barrier_standard_error_eV": 0.09, "barrier_standard_error_is": "from these cells' scatter", "chemical_potentials_against_the_elements_eV": {"Ga": -0.45, "As": -0.45, "Ca": 0.0}, "cells": [{"contact_face": "(100)", "contact_strains_percent": [1.8, -4.0], "area_angstrom2": 91.0, "formula": "As57Ca31Ga52", "electron_barrier_eV": 0.52, "hole_barrier_eV": 0.7, "interface_energy_J_per_m2": -2.91, "rough_electron_barriers_at_the_semiconductors_upper_and_lower_faces_from_the_field_in_its_middle_eV": [0.46, 0.58], "depth_of_the_deepest_atom_whose_bonding_differs_from_the_bulks_angstrom": 4.1, "k_mesh": [6, 2, 1], "largest_force_eV_per_angstrom": 0.099, "relaxation_settled": true, "thickest_mixed_layer_angstrom": 8.3, "contact_atoms": 31, "contact_atoms_over_3.6_angstrom_from_the_semiconductors": 0, "structure_from_the_learned_potential": {"lattice_angstrom": [[0.0, 5.671, 0.0], [-16.039, 0.0, 0.0], [-6.929, -1.412, 38.482]], "species": ["As", "As", "As", "Ca", "Ca", "Ca", "Ca", "Ca", "Ca", "As", "As", "Ga", "Ga", "Ga", "Ga", "Ca", "As", "Ca", "Ca", "Ca", "Ca", "As", "As", "Ca", "Ga", "Ga", "As", "Ga", "As", "As", "Ga", "As", "Ga", "As", "Ga", "Ga", "Ga", "Ga", "As", "Ga", "Ga", "As", "As", "As", "Ga", "As", "Ga", "As", "Ga", "As", "Ga", "As", "Ga", "As", "Ga", "As", "Ga", "As", "Ga", "As", "Ga", "As", "Ga", "As", "Ga", "As", "Ga", "As", "Ga", "As", "Ga", "As", "Ga", "As", "Ga", "As", "Ga", "As", "Ga", "As", "Ga", "As", "Ga", "As", "Ga", "As", "Ga", "As", "Ga", "As", "Ga", "As", "Ga", "As", "Ga", "As", "Ga", "As", "Ga", "As", "As", "As", "Ga", "As", "Ga", "Ga", "As", "Ga", "Ga", "Ga", "Ga", "Ca", "Ga", "As", "As", "Ca", "Ca", "Ca", "Ca", "As", "As", "Ca", "Ca", "As", "As", "Ca", "Ca", "Ca", "Ca", "Ca", "As", "Ca", "As", "Ga", "Ca", "Ca", "Ca", "Ca", "Ca", "Ca"], "cartesian_positions_angstrom": [[-1.668, 5.013, -20.254], [-9.855, 2.506, -19.917], [-6.785, 5.346, -18.615], [-8.863, 1.31, -17.407], [-1.749, 5.041, -17.374], [-11.484, 4.431, -18.26], [-4.833, 1.576, -16.733], [-15.115, 2.218, -16.723], [-7.154, 4.487, -15.777], [-10.294, 5.046, -15.751], [-7.247, 1.687, -15.037], [-4.092, 4.41, -15.196], [-2.091, 2.692, -15.487], [-0.349, 4.573, -14.815], [-2.418, 0.497, -14.522], [-10.605, 2.329, -14.692], [-13.502, 2.103, -14.394], [-13.084, 4.986, -14.435], [-5.061, 1.675, -13.113], [-8.88, 5.661, -12.923], [-0.034, 1.536, -13.04], [-5.172, 4.537, -12.427], [-15.498, 4.383, -12.3], [-2.337, 4.111, -12.157], [-13.429, 2.929, -12.031], [-9.698, 2.653, -11.924], [-11.505, 4.42, -11.973], [-7.286, 3.541, -11.415], [-2.065, 1.438, -10.413], [-13.921, 1.442, -10.094], [-4.242, 5.761, -10.193], [-6.2, 1.615, -10.048], [-15.988, 5.685, -10.141], [-9.912, 1.356, -9.869], [-11.92, 5.657, -9.926], [-7.926, 5.552, -9.884], [-2.031, 2.743, -8.163], [-14.028, 2.832, -8.04], [-4.006, 4.306, -8.144], [-9.992, 2.846, -7.947], [-5.973, 2.862, -7.959], [-0.017, 4.242, -8.118], [-12.018, 4.224, -7.979], [-7.985, 4.212, -7.901], [-12.029, 0.0, -6.015], [-14.034, 1.418, -6.015], [-8.019, 0.0, -6.015], [-10.024, 1.418, -6.015], [-4.01, 0.0, -6.015], [-6.015, 1.418, -6.015], [0.0, 0.0, -6.015], [-2.005, 1.418, -6.015], [-10.024, 2.835, -4.01], [-12.029, 4.253, -4.01], [-6.015, 2.835, -4.01], [-8.019, 4.253, -4.01], [-2.005, 2.835, -4.01], [-4.01, 4.253, -4.01], [-14.034, 2.835, -4.01], [0.0, 4.253, -4.01], [-8.019, 0.0, -2.005], [-10.024, 1.418, -2.005], [-4.01, 0.0, -2.005], [-6.015, 1.418, -2.005], [0.0, 0.0, -2.005], [-2.005, 1.418, -2.005], [-12.029, 0.0, -2.005], [-14.034, 1.418, -2.005], [-6.015, 2.835, 0.0], [-8.019, 4.253, 0.0], [-2.005, 2.835, 0.0], [-4.01, 4.253, 0.0], [-14.034, 2.835, 0.0], [0.0, 4.253, 0.0], [-10.024, 2.835, 0.0], [-12.029, 4.253, 0.0], [-4.01, 0.0, 2.005], [-6.015, 1.418, 2.005], [0.0, 0.0, 2.005], [-2.005, 1.418, 2.005], [-12.029, 0.0, 2.005], [-14.034, 1.418, 2.005], [-8.019, 0.0, 2.005], [-10.024, 1.418, 2.005], [-2.005, 2.835, 4.01], [-4.01, 4.253, 4.01], [-14.034, 2.835, 4.01], [0.0, 4.253, 4.01], [-10.024, 2.835, 4.01], [-12.029, 4.253, 4.01], [-6.015, 2.835, 4.01], [-8.019, 4.253, 4.01], [0.0, 0.0, 6.015], [-2.005, 1.418, 6.015], [-12.029, 0.0, 6.015], [-14.034, 1.418, 6.015], [-8.019, 0.0, 6.015], [-10.024, 1.418, 6.015], [-4.01, 0.0, 6.015], [-6.015, 1.418, 6.015], [0.345, 4.53, 8.207], [-4.107, 4.428, 8.187], [-6.035, 2.921, 7.866], [-7.893, 4.434, 8.148], [-9.877, 2.954, 7.9], [-13.943, 2.783, 8.088], [-11.91, 4.302, 8.273], [-15.024, 0.904, 9.513], [-2.552, 2.451, 8.224], [-7.024, 1.114, 9.502], [-4.531, 1.285, 9.374], [-1.834, 5.361, 10.023], [-16.758, 2.669, 9.814], [-5.493, 1.727, 11.698], [-9.303, 1.596, 9.994], [-9.61, 4.38, 10.749], [-12.081, 1.335, 10.028], [-5.542, 4.509, 11.193], [-2.544, 2.369, 12.283], [-14.256, 0.249, 11.771], [-11.418, 2.964, 12.812], [-8.333, 1.791, 12.678], [-14.626, 3.108, 11.905], [-2.873, 5.152, 13.031], [-7.77, 4.64, 13.257], [-11.896, 0.099, 13.463], [-5.366, 5.954, 14.371], [-16.064, 0.088, 14.133], [-13.294, 2.65, 15.11], [-2.774, 3.378, 15.504], [-16.151, 2.912, 14.647], [-9.595, 3.852, 15.336], [-13.377, -0.255, 15.991], [-11.181, 1.059, 16.725], [-11.502, 3.938, 18.094], [-8.688, 0.762, 18.214], [-15.696, 4.011, 17.515], [-13.722, 1.114, 18.56], [-5.814, 3.37, 18.118], [-3.47, 0.466, 18.048]]}, "structure_relaxed_in_r2scan": {"lattice_angstrom": [[0.0, 5.671, 0.0], [-16.039, 0.0, 0.0], [-6.947, -1.405, 38.502]], "species": ["As", "As", "As", "Ca", "Ca", "Ca", "Ca", "Ca", "Ca", "As", "As", "Ga", "Ga", "Ga", "Ga", "Ca", "As", "Ca", "Ca", "Ca", "Ca", "As", "As", "Ca", "Ga", "Ga", "As", "Ga", "As", "As", "Ga", "As", "Ga", "As", "Ga", "Ga", "Ga", "Ga", "As", "Ga", "Ga", "As", "As", "As", "Ga", "As", "Ga", "As", "Ga", "As", "Ga", "As", "Ga", "As", "Ga", "As", "Ga", "As", "Ga", "As", "Ga", "As", "Ga", "As", "Ga", "As", "Ga", "As", "Ga", "As", "Ga", "As", "Ga", "As", "Ga", "As", "Ga", "As", "Ga", "As", "Ga", "As", "Ga", "As", "Ga", "As", "Ga", "As", "Ga", "As", "Ga", "As", "Ga", "As", "Ga", "As", "Ga", "As", "Ga", "As", "As", "As", "Ga", "As", "Ga", "Ga", "As", "Ga", "Ga", "Ga", "Ga", "Ca", "Ga", "As", "As", "Ca", "Ca", "Ca", "Ca", "As", "As", "Ca", "Ca", "As", "As", "Ca", "Ca", "Ca", "Ca", "Ca", "As", "Ca", "As", "Ga", "Ca", "Ca", "Ca", "Ca", "Ca", "Ca"], "cartesian_positions_angstrom": [[-1.639, 5.026, -20.335], [-9.813, 2.35, -19.841], [-6.719, 5.225, -18.58], [-8.77, 1.165, -17.366], [-1.615, 5.059, -17.46], [-11.376, 4.442, -18.334], [-4.847, 1.374, -16.719], [-15.09, 2.217, -16.764], [-7.062, 4.339, -15.668], [-10.357, 5.013, -15.747], [-7.232, 1.55, -15.015], [-3.892, 4.199, -15.416], [-2.011, 2.533, -15.751], [-0.62, 4.396, -14.715], [-2.466, 0.434, -14.659], [-10.704, 2.288, -14.778], [-13.584, 2.095, -14.378], [-13.14, 4.984, -14.37], [-5.14, 1.697, -13.02], [-9.005, 5.597, -12.994], [-0.144, 1.518, -13.063], [-5.156, 4.545, -12.337], [-15.529, 4.39, -12.252], [-2.368, 4.162, -12.023], [-13.49, 2.898, -12.004], [-9.684, 2.603, -12.047], [-11.548, 4.348, -11.953], [-7.32, 3.615, -11.406], [-2.079, 1.453, -10.375], [-13.943, 1.422, -10.07], [-4.289, 5.774, -10.147], [-6.207, 1.663, -10.02], [-16.005, 5.693, -10.1], [-9.901, 1.369, -9.919], [-11.908, 5.661, -9.956], [-7.902, 5.575, -9.919], [-2.031, 2.761, -8.151], [-14.021, 2.847, -8.044], [-4.004, 4.317, -8.102], [-9.982, 2.834, -7.982], [-5.985, 2.887, -7.949], [-0.021, 4.25, -8.087], [-12.007, 4.234, -7.984], [-7.999, 4.238, -7.902], [-12.029, 0.0, -6.015], [-14.034, 1.418, -6.015], [-8.019, 0.0, -6.015], [-10.024, 1.418, -6.015], [-4.01, 0.0, -6.015], [-6.015, 1.418, -6.015], [0.0, 0.0, -6.015], [-2.005, 1.418, -6.015], [-10.024, 2.835, -4.01], [-12.029, 4.253, -4.01], [-6.015, 2.835, -4.01], [-8.019, 4.253, -4.01], [-2.005, 2.835, -4.01], [-4.01, 4.253, -4.01], [-14.034, 2.835, -4.01], [0.0, 4.253, -4.01], [-8.019, 0.0, -2.005], [-10.024, 1.418, -2.005], [-4.01, 0.0, -2.005], [-6.015, 1.418, -2.005], [0.0, 0.0, -2.005], [-2.005, 1.418, -2.005], [-12.029, 0.0, -2.005], [-14.034, 1.418, -2.005], [-6.015, 2.835, 0.0], [-8.019, 4.253, 0.0], [-2.005, 2.835, 0.0], [-4.01, 4.253, 0.0], [-14.034, 2.835, 0.0], [0.0, 4.253, 0.0], [-10.024, 2.835, 0.0], [-12.029, 4.253, 0.0], [-4.01, 0.0, 2.005], [-6.015, 1.418, 2.005], [0.0, 0.0, 2.005], [-2.005, 1.418, 2.005], [-12.029, 0.0, 2.005], [-14.034, 1.418, 2.005], [-8.019, 0.0, 2.005], [-10.024, 1.418, 2.005], [-2.005, 2.835, 4.01], [-4.01, 4.253, 4.01], [-14.034, 2.835, 4.01], [0.0, 4.253, 4.01], [-10.024, 2.835, 4.01], [-12.029, 4.253, 4.01], [-6.015, 2.835, 4.01], [-8.019, 4.253, 4.01], [0.0, 0.0, 6.015], [-2.005, 1.418, 6.015], [-12.029, 0.0, 6.015], [-14.034, 1.418, 6.015], [-8.019, 0.0, 6.015], [-10.024, 1.418, 6.015], [-4.01, 0.0, 6.015], [-6.015, 1.418, 6.015], [0.338, 4.524, 8.221], [-4.116, 4.444, 8.238], [-6.053, 2.922, 7.888], [-7.911, 4.442, 8.152], [-9.888, 2.946, 7.898], [-13.937, 2.8, 8.083], [-11.905, 4.316, 8.258], [-15.045, 0.942, 9.48], [-2.541, 2.444, 8.229], [-7.009, 1.105, 9.508], [-4.492, 1.244, 9.272], [-1.766, 5.38, 10.165], [-16.773, 2.688, 9.819], [-5.44, 1.684, 11.622], [-9.3, 1.587, 9.954], [-9.624, 4.374, 10.748], [-12.092, 1.328, 10.042], [-5.539, 4.487, 11.229], [-2.458, 2.421, 12.408], [-14.332, 0.272, 11.774], [-11.458, 2.939, 12.764], [-8.301, 1.789, 12.621], [-14.597, 3.125, 11.891], [-2.897, 5.194, 13.088], [-7.814, 4.649, 13.215], [-11.946, 0.075, 13.472], [-5.42, 5.978, 14.381], [-16.039, 0.078, 14.189], [-13.323, 2.639, 15.108], [-2.779, 3.464, 15.574], [-16.19, 2.903, 14.664], [-9.623, 3.761, 15.296], [-13.434, -0.266, 16.003], [-11.213, 1.06, 16.684], [-11.494, 3.922, 18.074], [-8.666, 0.774, 18.126], [-15.692, 3.954, 17.562], [-13.702, 1.056, 18.605], [-5.813, 3.433, 18.086], [-3.454, 0.523, 18.066]]}}, {"contact_face": "(100)", "contact_strains_percent": [1.8, -4.0], "area_angstrom2": 90.9, "formula": "As54Ca30Ga48", "electron_barrier_eV": 0.41, "hole_barrier_eV": 0.82, "interface_energy_J_per_m2": -2.89, "depth_of_the_deepest_atom_whose_bonding_differs_from_the_bulks_angstrom": 6.0, "k_mesh": [4, 2, 1], "largest_force_eV_per_angstrom": 0.086, "relaxation_settled": true, "thickest_mixed_layer_angstrom": 7.9, "contact_atoms": 30, "contact_atoms_over_3.6_angstrom_from_the_semiconductors": 0, "structure_from_the_learned_potential": {"lattice_angstrom": [[8.019, 0.0, 0.0], [0.0, 11.341, 0.0], [1.162, -2.921, 36.477]], "species": ["As", "As", "As", "Ca", "Ca", "Ga", "Ca", "Ca", "Ca", "As", "As", "As", "Ca", "Ga", "Ca", "Ca", "As", "Ca", "Ca", "Ca", "Ga", "Ga", "As", "As", "Ca", "Ga", "Ga", "As", "Ga", "Ga", "Ga", "Ga", "As", "As", "As", "Ga", "As", "Ga", "As", "Ga", "As", "Ga", "As", "Ga", "As", "Ga", "As", "Ga", "As", "Ga", "As", "Ga", "As", "Ga", "As", "Ga", "As", "Ga", "As", "Ga", "As", "Ga", "As", "Ga", "As", "Ga", "As", "Ga", "As", "Ga", "As", "Ga", "As", "Ga", "As", "Ga", "As", "Ga", "As", "Ga", "As", "Ga", "As", "Ga", "As", "Ga", "As", "Ga", "As", "Ga", "As", "Ga", "As", "As", "As", "As", "Ga", "Ga", "Ga", "As", "Ga", "Ga", "As", "As", "As", "Ga", "Ga", "Ca", "Ca", "Ca", "Ca", "Ga", "Ca", "Ca", "As", "As", "Ga", "As", "Ca", "Ca", "Ca", "Ca", "As", "Ca", "Ca", "As", "Ca", "Ca", "Ca", "Ca", "Ca", "Ca"], "cartesian_positions_angstrom": [[2.832, -0.273, -17.99], [6.459, 7.516, -16.856], [6.833, 0.086, -17.85], [3.659, 8.983, -16.061], [6.784, 4.979, -15.139], [0.889, 7.386, -15.764], [2.207, 4.986, -14.734], [7.239, 10.011, -15.224], [6.507, 1.728, -13.3], [4.515, 10.846, -13.946], [4.55, 6.632, -13.888], [0.4, 3.972, -12.687], [2.481, 1.549, -13.053], [4.536, 4.053, -13.388], [2.488, 8.661, -13.014], [7.412, 6.96, -12.593], [0.363, 10.856, -12.592], [5.868, 10.301, -11.238], [2.884, 4.85, -10.891], [8.126, 2.188, -10.23], [5.313, 1.994, -10.441], [6.167, 4.38, -11.441], [1.461, 7.391, -10.425], [2.883, 1.864, -10.13], [1.889, 10.44, -10.133], [7.134, 6.23, -9.68], [5.81, 0.337, -8.527], [4.11, 9.747, -8.235], [6.134, 8.154, -8.204], [5.932, 3.053, -8.029], [1.875, 8.314, -8.114], [2.275, 2.974, -7.942], [4.058, 4.591, -8.113], [0.034, 4.356, -8.107], [7.867, 10.058, -8.131], [0.0, 0.0, -6.015], [6.015, 7.088, -6.015], [0.0, 5.671, -6.015], [6.015, 1.418, -6.015], [4.01, 0.0, -6.015], [2.005, 7.088, -6.015], [4.01, 5.671, -6.015], [2.005, 1.418, -6.015], [2.005, 2.835, -4.01], [0.0, 9.924, -4.01], [2.005, 8.506, -4.01], [0.0, 4.253, -4.01], [6.015, 2.835, -4.01], [4.01, 9.924, -4.01], [6.015, 8.506, -4.01], [4.01, 4.253, -4.01], [4.01, 5.671, -2.005], [2.005, 1.418, -2.005], [4.01, 11.341, -2.005], [2.005, 7.088, -2.005], [8.019, 5.671, -2.005], [6.015, 1.418, -2.005], [8.019, 11.341, -2.005], [6.015, 7.088, -2.005], [6.015, 8.506, 0.0], [4.01, 4.253, 0.0], [6.015, 2.835, 0.0], [4.01, 9.924, 0.0], [2.005, 8.506, 0.0], [0.0, 4.253, 0.0], [2.005, 2.835, 0.0], [0.0, 9.924, 0.0], [0.0, 0.0, 2.005], [6.015, 7.088, 2.005], [0.0, 5.671, 2.005], [6.015, 1.418, 2.005], [4.01, 0.0, 2.005], [2.005, 7.088, 2.005], [4.01, 5.671, 2.005], [2.005, 1.418, 2.005], [2.005, 2.835, 4.01], [0.0, 9.924, 4.01], [2.005, 8.506, 4.01], [0.0, 4.253, 4.01], [6.015, 2.835, 4.01], [4.01, 9.924, 4.01], [6.015, 8.506, 4.01], [4.01, 4.253, 4.01], [4.01, 5.671, 6.015], [2.005, 1.418, 6.015], [4.01, 0.0, 6.015], [2.005, 7.088, 6.015], [0.0, 5.671, 6.015], [6.015, 1.418, 6.015], [0.0, 0.0, 6.015], [6.015, 7.088, 6.015], [2.002, 8.67, 7.832], [7.971, 9.935, 8.022], [4.054, 9.938, 8.025], [0.035, 4.255, 8.113], [3.974, 4.256, 8.116], [6.015, 2.819, 8.033], [6.013, 8.444, 8.042], [2.004, 2.757, 8.045], [1.999, 7.514, 9.902], [0.212, 5.808, 10.08], [3.796, 5.815, 10.083], [6.014, 7.084, 10.127], [6.011, 1.33, 9.975], [1.992, 1.281, 10.036], [4.006, 11.058, 10.24], [8.008, 11.052, 10.238], [3.982, 3.037, 11.327], [0.011, 3.046, 11.357], [4.041, 8.271, 11.976], [7.969, 8.263, 11.988], [1.996, 5.519, 12.118], [1.993, 11.431, 12.79], [6.006, 11.51, 12.584], [5.99, 3.139, 13.502], [2.019, 3.23, 13.596], [1.996, 7.487, 14.126], [6.017, 7.707, 14.346], [4.145, 5.316, 14.273], [7.908, 5.318, 14.33], [-0.078, 1.972, 15.246], [4.038, 1.908, 15.24], [1.975, 11.539, 16.237], [8.102, 9.368, 15.715], [3.882, 9.255, 15.704], [7.579, 4.251, 17.082], [1.833, 6.367, 17.844], [1.736, 2.606, 18.208], [2.11, 10.294, 18.894], [6.178, 6.81, 17.26], [5.566, 2.772, 18.746], [5.82, 9.792, 19.943]]}, "structure_relaxed_in_r2scan": {"lattice_angstrom": [[8.019, 0.0, 0.0], [0.0, 11.341, 0.0], [1.138, -2.943, 36.469]], "species": ["As", "As", "As", "Ca", "Ca", "Ga", "Ca", "Ca", "Ca", "As", "As", "As", "Ca", "Ga", "Ca", "Ca", "As", "Ca", "Ca", "Ca", "Ga", "Ga", "As", "As", "Ca", "Ga", "Ga", "As", "Ga", "Ga", "Ga", "Ga", "As", "As", "As", "Ga", "As", "Ga", "As", "Ga", "As", "Ga", "As", "Ga", "As", "Ga", "As", "Ga", "As", "Ga", "As", "Ga", "As", "Ga", "As", "Ga", "As", "Ga", "As", "Ga", "As", "Ga", "As", "Ga", "As", "Ga", "As", "Ga", "As", "Ga", "As", "Ga", "As", "Ga", "As", "Ga", "As", "Ga", "As", "Ga", "As", "Ga", "As", "Ga", "As", "Ga", "As", "Ga", "As", "Ga", "As", "Ga", "As", "As", "As", "As", "Ga", "Ga", "Ga", "As", "Ga", "Ga", "As", "As", "As", "Ga", "Ga", "Ca", "Ca", "Ca", "Ca", "Ga", "Ca", "Ca", "As", "As", "Ga", "As", "Ca", "Ca", "Ca", "Ca", "As", "Ca", "Ca", "As", "Ca", "Ca", "Ca", "Ca", "Ca", "Ca"], "cartesian_positions_angstrom": [[2.854, -0.26, -18.009], [6.471, 7.48, -16.77], [6.83, 0.053, -17.833], [3.637, 8.971, -16.073], [6.781, 4.944, -15.119], [0.818, 7.455, -15.641], [2.221, 4.989, -14.76], [7.212, 10.032, -15.21], [6.505, 1.738, -13.301], [4.503, 10.852, -13.914], [4.536, 6.63, -13.838], [0.445, 3.955, -12.677], [2.474, 1.568, -13.053], [4.53, 4.034, -13.392], [2.427, 8.68, -13.062], [7.384, 6.964, -12.611], [0.347, 10.885, -12.573], [5.839, 10.291, -11.265], [2.893, 4.873, -10.934], [8.128, 2.155, -10.246], [5.282, 2.106, -10.434], [6.224, 4.38, -11.484], [1.459, 7.382, -10.431], [2.882, 1.847, -10.11], [1.893, 10.421, -10.14], [7.165, 6.239, -9.689], [5.82, 0.339, -8.612], [4.101, 9.75, -8.209], [6.149, 8.194, -8.201], [5.927, 3.067, -8.039], [1.888, 8.321, -8.116], [2.266, 2.98, -7.947], [4.047, 4.596, -8.113], [0.03, 4.368, -8.105], [7.926, 10.038, -8.112], [0.0, 0.0, -6.015], [6.015, 7.088, -6.015], [0.0, 5.671, -6.015], [6.015, 1.418, -6.015], [4.01, 0.0, -6.015], [2.005, 7.088, -6.015], [4.01, 5.671, -6.015], [2.005, 1.418, -6.015], [2.005, 2.835, -4.01], [0.0, 9.924, -4.01], [2.005, 8.506, -4.01], [0.0, 4.253, -4.01], [6.015, 2.835, -4.01], [4.01, 9.924, -4.01], [6.015, 8.506, -4.01], [4.01, 4.253, -4.01], [4.01, 5.671, -2.005], [2.005, 1.418, -2.005], [4.01, 11.341, -2.005], [2.005, 7.088, -2.005], [8.019, 5.671, -2.005], [6.015, 1.418, -2.005], [8.019, 11.341, -2.005], [6.015, 7.088, -2.005], [6.015, 8.506, 0.0], [4.01, 4.253, 0.0], [6.015, 2.835, 0.0], [4.01, 9.924, 0.0], [2.005, 8.506, 0.0], [0.0, 4.253, 0.0], [2.005, 2.835, 0.0], [0.0, 9.924, 0.0], [0.0, 0.0, 2.005], [6.015, 7.088, 2.005], [0.0, 5.671, 2.005], [6.015, 1.418, 2.005], [4.01, 0.0, 2.005], [2.005, 7.088, 2.005], [4.01, 5.671, 2.005], [2.005, 1.418, 2.005], [2.005, 2.835, 4.01], [0.0, 9.924, 4.01], [2.005, 8.506, 4.01], [0.0, 4.253, 4.01], [6.015, 2.835, 4.01], [4.01, 9.924, 4.01], [6.015, 8.506, 4.01], [4.01, 4.253, 4.01], [4.01, 5.671, 6.015], [2.005, 1.418, 6.015], [4.01, 0.0, 6.015], [2.005, 7.088, 6.015], [0.0, 5.671, 6.015], [6.015, 1.418, 6.015], [0.0, 0.0, 6.015], [6.015, 7.088, 6.015], [2.002, 8.676, 7.837], [7.968, 9.947, 8.008], [4.054, 9.949, 8.009], [0.032, 4.263, 8.099], [3.972, 4.262, 8.102], [6.012, 2.821, 8.042], [6.011, 8.451, 8.042], [2.0, 2.758, 8.058], [2.001, 7.553, 9.93], [0.227, 5.824, 10.067], [3.781, 5.826, 10.073], [6.014, 7.093, 10.104], [6.01, 1.311, 9.968], [1.99, 1.27, 10.034], [4.001, 11.045, 10.25], [8.008, 11.038, 10.251], [3.979, 3.033, 11.313], [-0.0, 3.04, 11.334], [4.079, 8.246, 12.024], [7.942, 8.241, 12.031], [1.993, 5.55, 12.128], [1.984, 11.382, 12.872], [5.998, 11.58, 12.651], [5.979, 3.143, 13.498], [1.999, 3.224, 13.573], [1.992, 7.507, 14.1], [6.018, 7.66, 14.365], [4.132, 5.336, 14.309], [7.907, 5.328, 14.345], [-0.094, 1.99, 15.288], [4.01, 1.936, 15.264], [1.96, 11.514, 16.194], [8.051, 9.344, 15.738], [3.914, 9.252, 15.697], [7.772, 4.275, 17.113], [1.843, 6.364, 17.862], [1.807, 2.609, 18.265], [2.079, 10.263, 18.88], [6.165, 6.732, 17.267], [5.63, 2.759, 18.649], [5.795, 9.782, 19.933]]}}, {"contact_face": "(110)", "contact_strains_percent": [1.8, 1.8], "area_angstrom2": 68.2, "formula": "As41Ca23Ga38", "electron_barrier_eV": 0.72, "hole_barrier_eV": 0.51, "interface_energy_J_per_m2": -2.7, "rough_electron_barriers_at_the_semiconductors_upper_and_lower_faces_from_the_field_in_its_middle_eV": [0.88, 0.56], "depth_of_the_deepest_atom_whose_bonding_differs_from_the_bulks_angstrom": 4.0, "k_mesh": [4, 4, 1], "largest_force_eV_per_angstrom": 0.065, "relaxation_settled": true, "thickest_mixed_layer_angstrom": 7.3, "contact_atoms": 23, "contact_atoms_over_3.6_angstrom_from_the_semiconductors": 0, "structure_from_the_learned_potential": {"lattice_angstrom": [[4.01, 5.671, 0.0], [-8.019, 5.671, 0.0], [4.758, -0.477, 38.321]], "species": ["As", "As", "Ca", "Ca", "Ca", "Ga", "As", "As", "Ga", "Ca", "Ca", "As", "Ca", "Ga", "Ca", "Ga", "Ga", "Ga", "As", "Ga", "As", "As", "Ga", "As", "Ga", "As", "Ga", "As", "Ga", "As", "Ga", "As", "Ga", "As", "Ga", "As", "Ga", "As", "Ga", "As", "Ga", "As", "Ga", "As", "Ga", "As", "Ga", "As", "Ga", "As", "Ga", "As", "Ga", "As", "Ga", "As", "Ga", "As", "Ga", "As", "Ga", "As", "Ga", "As", "As", "As", "As", "Ga", "Ga", "Ga", "Ga", "Ga", "Ga", "As", "As", "As", "Ca", "As", "Ga", "Ga", "Ga", "Ca", "Ca", "As", "Ca", "Ca", "Ca", "As", "Ca", "As", "As", "As", "Ca", "Ca", "Ca", "Ga", "Ca", "Ca", "Ca", "Ca", "Ca", "Ca"], "cartesian_positions_angstrom": [[0.213, 5.293, -15.666], [-6.197, 7.002, -15.528], [-0.959, 6.862, -13.546], [1.097, 3.385, -13.519], [-5.43, 5.71, -13.166], [-2.054, 2.289, -13.055], [-2.943, 8.887, -12.802], [-2.764, 4.753, -12.58], [1.084, 6.026, -11.644], [-4.165, 10.75, -10.874], [-0.454, 8.94, -10.785], [-6.291, 7.43, -10.681], [-0.58, 3.571, -10.668], [-2.141, 1.253, -9.58], [-3.509, 6.842, -10.313], [-0.619, 6.386, -9.456], [-2.055, 2.978, -7.88], [-5.967, 8.422, -8.236], [-3.988, 4.461, -8.147], [-1.835, 8.441, -8.014], [-3.943, 9.85, -8.149], [0.004, 4.356, -8.006], [-4.01, 5.671, -6.015], [-2.005, 7.088, -6.015], [0.0, 0.0, -6.015], [-6.015, 7.088, -6.015], [0.0, 5.671, -6.015], [-2.005, 1.418, -6.015], [-2.005, 8.506, -4.01], [-4.01, 4.253, -4.01], [2.005, 2.835, -4.01], [-4.01, 9.924, -4.01], [-2.005, 2.835, -4.01], [0.0, 4.253, -4.01], [-4.01, 5.671, -2.005], [-2.005, 7.088, -2.005], [0.0, 0.0, -2.005], [-6.015, 7.088, -2.005], [0.0, 5.671, -2.005], [-2.005, 1.418, -2.005], [-2.005, 8.506, 0.0], [-4.01, 4.253, 0.0], [2.005, 2.835, 0.0], [-4.01, 9.924, 0.0], [-2.005, 2.835, 0.0], [0.0, 4.253, 0.0], [-4.01, 5.671, 2.005], [-2.005, 7.088, 2.005], [0.0, 0.0, 2.005], [-6.015, 7.088, 2.005], [0.0, 5.671, 2.005], [-2.005, 1.418, 2.005], [-2.005, 8.506, 4.01], [-4.01, 4.253, 4.01], [2.005, 2.835, 4.01], [-4.01, 9.924, 4.01], [-2.005, 2.835, 4.01], [0.0, 4.253, 4.01], [-4.01, 5.671, 6.015], [-2.005, 7.088, 6.015], [0.0, 0.0, 6.015], [-6.015, 7.088, 6.015], [0.0, 5.671, 6.015], [-2.005, 1.418, 6.015], [-0.006, 4.23, 7.981], [-3.983, 9.926, 8.017], [-4.029, 4.275, 8.094], [-5.998, 8.536, 7.989], [-2.006, 2.803, 8.007], [-2.005, 8.472, 8.064], [0.05, 5.646, 9.961], [-3.903, 11.379, 9.985], [-4.332, 5.809, 10.099], [2.027, 7.064, 10.036], [-6.145, 7.392, 10.089], [-2.032, 7.057, 10.114], [-2.276, 4.031, 11.103], [-3.46, 10.213, 12.141], [-0.076, 5.513, 12.427], [-0.963, 7.88, 12.321], [-4.929, 4.686, 12.358], [-5.192, 7.817, 12.866], [2.688, 6.6, 13.011], [-0.681, 3.608, 13.758], [-3.266, 4.534, 14.957], [-2.751, 10.501, 14.906], [-0.19, 6.199, 15.39], [-4.978, 7.081, 15.744], [0.418, 2.645, 16.262], [2.683, 5.87, 16.262], [-1.179, 8.732, 16.709], [-1.528, 4.626, 17.525], [-2.682, 2.018, 18.256], [-4.39, 5.512, 18.155], [-4.172, 9.125, 17.656], [-1.697, 7.005, 18.444], [-2.053, 8.548, 20.852], [-7.556, 6.632, 20.55], [-0.959, 4.899, 20.416], [-5.696, 9.36, 22.831], [-2.855, 2.136, 22.692], [-4.3, 5.845, 22.926]]}, "structure_relaxed_in_r2scan": {"lattice_angstrom": [[4.01, 5.671, 0.0], [-8.019, 5.671, 0.0], [4.736, -0.501, 38.295]], "species": ["As", "As", "Ca", "Ca", "Ca", "Ga", "As", "As", "Ga", "Ca", "Ca", "As", "Ca", "Ga", "Ca", "Ga", "Ga", "Ga", "As", "Ga", "As", "As", "Ga", "As", "Ga", "As", "Ga", "As", "Ga", "As", "Ga", "As", "Ga", "As", "Ga", "As", "Ga", "As", "Ga", "As", "Ga", "As", "Ga", "As", "Ga", "As", "Ga", "As", "Ga", "As", "Ga", "As", "Ga", "As", "Ga", "As", "Ga", "As", "Ga", "As", "Ga", "As", "Ga", "As", "As", "As", "As", "Ga", "Ga", "Ga", "Ga", "Ga", "Ga", "As", "As", "As", "Ca", "As", "Ga", "Ga", "Ga", "Ca", "Ca", "As", "Ca", "Ca", "Ca", "As", "Ca", "As", "As", "As", "Ca", "Ca", "Ca", "Ga", "Ca", "Ca", "Ca", "Ca", "Ca", "Ca"], "cartesian_positions_angstrom": [[0.146, 5.192, -15.686], [-6.163, 6.959, -15.502], [-0.97, 6.823, -13.566], [1.113, 3.359, -13.514], [-5.416, 5.697, -13.108], [-2.118, 2.301, -13.066], [-2.898, 8.86, -12.734], [-2.746, 4.733, -12.532], [1.086, 6.009, -11.681], [-4.157, 10.744, -10.851], [-0.442, 8.89, -10.771], [-6.282, 7.442, -10.662], [-0.579, 3.526, -10.651], [-2.19, 1.237, -9.579], [-3.501, 6.839, -10.291], [-0.634, 6.332, -9.469], [-2.069, 2.984, -7.888], [-5.976, 8.424, -8.227], [-3.994, 4.487, -8.152], [-1.824, 8.444, -8.017], [-3.945, 9.853, -8.132], [0.004, 4.339, -7.998], [-4.01, 5.671, -6.015], [-2.005, 7.088, -6.015], [0.0, 0.0, -6.015], [-6.015, 7.088, -6.015], [0.0, 5.671, -6.015], [-2.005, 1.418, -6.015], [-2.005, 8.506, -4.01], [-4.01, 4.253, -4.01], [2.005, 2.835, -4.01], [-4.01, 9.924, -4.01], [-2.005, 2.835, -4.01], [0.0, 4.253, -4.01], [-4.01, 5.671, -2.005], [-2.005, 7.088, -2.005], [0.0, 0.0, -2.005], [-6.015, 7.088, -2.005], [0.0, 5.671, -2.005], [-2.005, 1.418, -2.005], [-2.005, 8.506, 0.0], [-4.01, 4.253, 0.0], [2.005, 2.835, 0.0], [-4.01, 9.924, 0.0], [-2.005, 2.835, 0.0], [0.0, 4.253, 0.0], [-4.01, 5.671, 2.005], [-2.005, 7.088, 2.005], [0.0, 0.0, 2.005], [-6.015, 7.088, 2.005], [0.0, 5.671, 2.005], [-2.005, 1.418, 2.005], [-2.005, 8.506, 4.01], [-4.01, 4.253, 4.01], [2.005, 2.835, 4.01], [-4.01, 9.924, 4.01], [-2.005, 2.835, 4.01], [0.0, 4.253, 4.01], [-4.01, 5.671, 6.015], [-2.005, 7.088, 6.015], [0.0, 0.0, 6.015], [-6.015, 7.088, 6.015], [0.0, 5.671, 6.015], [-2.005, 1.418, 6.015], [0.001, 4.244, 7.983], [-3.985, 9.922, 8.005], [-4.021, 4.27, 8.07], [-6.002, 8.534, 7.991], [-1.994, 2.812, 8.003], [-2.002, 8.479, 8.054], [0.079, 5.645, 9.988], [-3.887, 11.365, 9.977], [-4.326, 5.786, 10.07], [2.052, 7.07, 10.022], [-6.133, 7.381, 10.095], [-2.041, 7.033, 10.084], [-2.24, 4.028, 11.142], [-3.456, 10.168, 12.133], [0.058, 5.46, 12.471], [-1.011, 7.859, 12.256], [-4.93, 4.683, 12.326], [-5.174, 7.812, 12.869], [2.763, 6.614, 12.96], [-0.755, 3.61, 13.778], [-3.277, 4.623, 14.963], [-2.756, 10.511, 14.901], [-0.11, 6.184, 15.388], [-5.03, 7.061, 15.77], [0.397, 2.664, 16.259], [2.73, 5.853, 16.359], [-1.185, 8.708, 16.656], [-1.53, 4.647, 17.522], [-2.721, 2.065, 18.26], [-4.392, 5.465, 18.162], [-4.135, 9.059, 17.614], [-1.696, 7.021, 18.436], [-1.962, 8.535, 20.862], [-7.631, 6.541, 20.538], [-0.926, 4.906, 20.389], [-5.829, 9.34, 22.832], [-2.857, 2.195, 22.714], [-4.366, 5.87, 22.832]]}}], "notes_on_the_results": {"notes": ["in cells 1, 2 and 3 the two interfaces together are rich in the semiconductor's anions, as the search could choose among a face's endings and add atoms; a real contact with fewer to draw on could have another barrier", "in cells 1, 2 and 3 none of the contact's atoms is clear of the semiconductor's, so the Fermi level is the reacted layer's, which needn't be a metal", "in all of its cells the two crystals have mixed, so the interface isn't abrupt: the barrier there is that of the mixed layer found, and not of the contact's own crystal and face, and the interface energy includes the heat of that reaction, as far as this thin cell and short search let it go", "the search could add or remove atoms at the chemical potentials given, as if from a reservoir, and the interface energy includes what that gained; had the two crystals been their only source, with pure elements left over, the same cells would give −2.63 J/m², or less if those elements reacted in turn", "in cell 2 the thin contact has sheared, changed its structure or lost its order, as most atoms in its middle have left its crystal's sites, and the interface energy includes what that gained", "the calculated gap is 0.2 to 0.4 eV narrower than the measured one"]}, "run_times": ["structure search with the learned potential PET-MAD, 4 runs (75 to 140 atoms): 429 to 583 s each on 16 vCPUs (AMD EPYC).", "r²SCAN relaxation in our DFT code, 3 runs (102 to 140 atoms): 176 to 457 s each on 16 vCPUs (AMD EPYC).", "r²SCAN single point in our DFT code (140 atoms): 459 s on 60 vCPUs (AMD EPYC).", "r²SCAN single point in our DFT code, 2 runs (102 to 132 atoms): 195 to 282 s each on 16 vCPUs (AMD EPYC, Intel Xeon)."]}